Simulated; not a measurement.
{"formula": "Ag3NbSe2S2", "space_group": "Cmm2", "property": "point defect", "of": {"defect": "S vacancy"}, "method": {"name": "HSE06 supercell at one k-point, with the atoms held where r²SCAN+rVV10 left them after a search in PBEsol, and corrected for its size", "program": "VASP 6.6.1, with our DFT code for the band gap and the permittivities, and pydefect 0.10.1 for the correction", "known_error": "Seven anion vacancies' levels were 0.5 eV from measured ones on average."}, "notes": ["Charges from +2 to −2 were calculated, in a supercell of 48 atoms whose images lie 10.7 Å apart. There, at one mean-value k-point, away from Γ, VASP relaxed eleven defect structures with PBEsol, and then, with r²SCAN+rVV10, the best at each charge that the defect held. A relaxation stops, often at its first step in the second functional, once it is predicted to gain under 4 meV more in the first or 8 meV in the second, and that gain is counted. One that runs out of steps may have up to 50 meV left. The size correction (after Kumagai and Oba) uses a static permittivity of 5.5 to 5.7 by axis.", "Only the nearest neighbours are listed, so longer bonds may be left out.", "The remaining notes are on the crystal's structure and ground state.", "r²SCAN+rVV10 puts Cu's and Ag's filled d levels too high, so such a compound's gap is typically 0.6 to 1.1 eV too narrow, and can close."], "values": {"host_band_gap_eV": 2.28, "stable_charges": [0, -1], "transition_levels": [{"charges": "0/-1", "above_valence_band_eV": 2.16, "below_conduction_band_eV": 0.13}]}, "structure": {"cell": {"a": 8.347, "b": 8.773, "c": 6.051}, "sites": [["Ag", "2a", 0, 0, 0], ["Ag", "4c", 0.25, 0.25, 0.4981], ["Nb", "2a", 0, 0, 0.4995], ["Se", "4d", 0.2452, 0, 0.7348], ["S", "4e", 0, 0.2163, 0.2748]], "relaxed_in": "r²SCAN+rVV10", "starting_structure": "a calculated one from the Open Quantum Materials Database"}, "ground_state": {"method": "r²SCAN+rVV10", "program": "our DFT code", "energy_above_hull_meV_per_atom": 60, "magnetic_order": "none"}, "notes_on_the_results": {"notes": ["VASP then ran HSE06 on four of the defect's structures and on the perfect cell, with the atoms held. Those are the states that were stable in r²SCAN or might become so, and the hybrid hasn't tested any other charge. The valence-band top is the perfect cell's highest level, moved by r²SCAN's step from its k-point to the true top, and the gap of 2.3 eV is HSE06's by our DFT code.", "As the Fermi level rises through the gap, the defect's charge goes from 0 to −1. (0/−1) lies 2.16 eV above the valence-band top and 0.13 eV below the conduction-band bottom. No positive state was found to be stable in the gap (though the crossing (+1/0) lies only 0.25 eV inside the valence band).", "Counting from the valence-band top, the study from r²SCAN+rVV10's energies, in the same gap, has (0/−1) at 2.04 eV.", "At a charge of 0, one Ag atom nearby moves 1.0 Å towards the site, and then has 2 Se at 2.76 Å, 1 S at 2.81 Å, 2 Nb at 2.86 to 3.36 Å and 2 Ag at 2.87 Å, while 2 other Ag atoms move 0.9 Å towards the site. At a charge of −1, with one unpaired electron and 69% of the atoms' spin on one Nb, its nearest Nb (at first 2.33 Å away) moves about 0.1 Å outwards, and its 3 nearest Ag (at first 2.51 Å away) move about 0.8 Å inwards."]}, "run_times": {"this_property": ["Our DFT code, r²SCAN single point, 2 runs (8 atoms): 8 s (48 k-points) and 15 s (180 k-points) on 4 vCPUs (AMD EPYC).", "Our DFT code, r²SCAN single point with band energies, 3 runs (8 atoms, 48 k-points): from 15 s (bands at 7 k-points) to 20 s (bands at 70 k-points) on 4 vCPUs (AMD EPYC), summing to 52 s.", "Our DFT code, HSE06 single point with band energies (8 atoms, 54 k-points, bands at 4 k-points): 70 s on 16 vCPUs (AMD EPYC).", "Our DFT code, r²SCAN single point with band energies (8 atoms, 108 k-points, bands at 4 k-points): 11 s on 4 vCPUs (AMD EPYC).", "Our DFT code, r²SCAN DFPT Γ-point phonons, permittivity and Born charges with their ground state (8 atoms, 105 k-points, further k-points of its own for the field's response): 35 s on 16 vCPUs (AMD EPYC).", "pydefect, finite-size charge corrections, 16 runs: 2 to 3 s each on 4 vCPUs (AMD EPYC), summing to 33 s.", "Its runs, timed or not, include those on the perfect crystal, and the semilocal search for the defect's structures."]}}